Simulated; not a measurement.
{"formula": "K3FeIn2O6", "space_group": "C2/m", "property": "refractive index and optical absorption", "method": {"name": "r²SCAN+U by independent particles, moved to HSE06's gap, without excitons, local fields, phonons or spin–orbit coupling", "program": "dft", "known_error": "We have no test on magnets, and in our tests on 54 other crystals with direct gaps over 1.2 eV, it missed the refractive index measured below the gap by 3% on average."}, "notes": ["In a magnet one shift for all transitions is crude, and those within an ion's own shell, which colour many such crystals, are missing.", "Spin–orbit coupling, which is left out, may change the gap and this spectrum.", "The onsets share the error of HSE06's gap. In our tests on 44 magnetic insulators of 3d metals, HSE06 missed the measured gap, mostly an edge of absorption, by 0.7 eV on average, and was usually too wide.", "The remaining notes are on the crystal's structure and ground state.", "In our tests on oxides, the gap in r²SCAN with a U missed measured ones by 0.5 eV on average, and was about as often too wide as too narrow.", "r²SCAN+U can choose the wrong magnetic order, or give one to a crystal that really has none."], "values": {"refractive_index_at_long_wavelengths": 1.91, "electronic_permittivity": 3.65, "refractive_index_at_589_nm": 1.96, "refractive_index_at_589_nm_by_polarisation": {"perpendicular to the ab plane": 1.88, "at 12° from b": 2.0, "at 12° from a": 2.0}, "birefringence_at_long_wavelengths": 0.106, "birefringence_at_589_nm": 0.124, "abbe_number": 24, "onset_of_direct_absorption_at_1_per_μm_eV": 3.8, "onset_above_band_gap_eV": 0.26, "onset_of_direct_absorption_at_10_per_μm_eV": 4.36, "direct_absorption_at_589_nm_per_μm": 0, "efficiency_of_an_ideal_solar_cell_0.5_μm_thick_by_direct_absorption_percent": 0.3}, "structure": {"cell": {"a": 5.617, "b": 9.728, "c": 6.361, "beta": 107.12}, "sites": [["K", "2a", 0, 0, 0], ["K", "4g", 0, 0.3332, 0], ["Fe", "2d", 0, 0.5, 0.5], ["In", "4h", 0, 0.1667, 0.5], ["O", "4i", 0.2423, 0, 0.6821], ["O", "8j", 0.2199, 0.3408, 0.6819]], "relaxed_in": "r²SCAN+U (U = 2.5 eV on Fe)", "starting_structure": "a calculated one from the Alexandria database"}, "ground_state": {"method": "r²SCAN+U", "program": "dft", "energy_above_hull_meV_per_atom": 59, "magnetic_order": "antiferromagnetic"}, "notes_on_the_results": {"notes": ["Every transition is moved up by 0.97 eV, which makes the least direct gap 3.63 eV, as in HSE06. The band gap in HSE06 is 3.54 eV, and without phonons nothing is absorbed between the two.", "The transition across r²SCAN+U's least direct gap is forbidden or nearly so: its Kane energy 2|p|²/m is under 0.01 eV. The first transition at that point whose mean Kane energy is 1 eV or more lies 0.83 eV higher.", "Some polarisation reaches 1 per μm at 3.78 eV, and at 4.25 eV all of them do, a spread of 0.47 eV. The first polarisation lies at 38° from a and the last nearly perpendicular to the ab plane, 89° apart. In between, the strongest absorption falls back to 1.5 per μm, at 4.09 eV.", "Up to 11 eV, the mean ε₂, smoothed by 0.1 eV, has peaks of 1.8 at 4.6 eV, 3.2 at 5.8 eV, 3.0 at 6.3 eV and 3.2 at 9.2 eV."]}, "run_times": {"this_property": ["HSE06 single point with band energies (24 atoms, 24 k-points, bands at 6 k-points, spin-polarised): 1.9 min on 16 vCPUs (Intel Xeon).", "r²SCAN+U single point with independent-particle optics (24 atoms, 120 k-points, 30-point k-mesh for the optics, 187 bands, k·p interpolation between the k-points, spin-polarised): 80 s on 16 vCPUs (Intel Xeon).", "r²SCAN+U single point with independent-particle optics (24 atoms, 120 k-points, 1 k-point for the optics, 48 empty bands, spin-polarised): 2.3 min on 16 vCPUs (Intel Xeon).", "Together these used 88 vCPU-minutes."]}}